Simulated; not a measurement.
{"formula": "LaOSe", "space_group": "Cmce", "property": "Seebeck coefficient against doping and temperature", "of": {"carriers": "electrons"}, "method": {"name": "Boltzmann equation at a constant relaxation time, on r²SCAN's bands with spin–orbit coupling", "program": "The DFT code and BoltzTraP2 26.3.1", "known_error": "In our tests on 18 doped crystals with gaps under 1 eV in r²SCAN, it missed 76 measured coefficients by 24 μV/K in the median, and nine in ten by under 100."}, "notes": ["BoltzTraP2 interpolated the bands from 717 k-points that symmetry leaves distinct, and misses further points near the edges by about 1 meV.", "Each mass is that of one parabolic band with as many electrons and the same conductivity or Seebeck coefficient. Those are of the electrons alone, and count the undoped crystal's own among them.", "While one sign of carrier conducts, the coefficient depends on how the relaxation time changes with energy, and not on its length. The second set of values has scattering in proportion to the density of states, which in doped crystals missed measurements by more, nearly always falling short, and sometimes had the wrong sign.", "The highest power factor is sought among the dopings of 10¹⁷ to 10²¹ per cm³ that give the coefficient the carriers' own sign, and leave the Fermi level within 0.5 eV of the gap.", "Doping only moves the Fermi level in the static crystal's bands, which is crude at 10²¹ per cm³. Phonon drag and polarons are left out, and whether the crystal can be so doped or so heated isn't calculated."], "caution": "Some of these results are doubtful; see the notes after them.", "structure": {"cell": {"a": 13.621, "b": 6.086, "c": 6.082}, "sites": [["La", "8d", 0.1666, 0, 0], ["O", "8e", 0.25, 0.2432, 0.25], ["Se", "8f", 0, 0.1385, 0.6392]], "relaxed_in": "r²SCAN", "starting_structure": "a calculated one, made by putting other elements into a structure from the Materials Project or the Crystallography Open Database and relaxing it with the learned potential PET-OMat"}, "values": {"net_doping_per_cm3": [1e+18, 1e+19, 1e+20, 1e+21], "seebeck_coefficient_microvolt_per_K": {"300 K": [-708, -510, -314, -125], "600 K": [-759, -564, -365, -164], "900 K": [-321, -564, -386, -183]}, "seebeck_coefficient_with_scattering_by_density_of_states_microvolt_per_K": {"300 K": [-667, -470, -281, -143], "600 K": [-755, -579, -382, -192], "900 K": [261, -489, -408, -209]}, "seebeck_coefficient_by_axis_microvolt_per_K": {"a": {"300 K": [-639, -441, -244, -56], "600 K": [-692, -495, -296, -95], "900 K": [-387, -507, -321, -118]}, "b": {"300 K": [-709, -511, -314, -126], "600 K": [-760, -564, -366, -164], "900 K": [-314, -564, -386, -183]}, "c": {"300 K": [-709, -510, -314, -126], "600 K": [-760, -565, -366, -164], "900 K": [-326, -565, -386, -183]}}, "conductivity_over_relaxation_time_1e18_per_ohm_m_s": {"300 K": [0.054, 0.54, 5.4, 52], "600 K": [0.052, 0.52, 5.1, 50], "900 K": [0.13, 0.51, 4.9, 48]}, "conductivity_over_relaxation_time_by_axis_1e18_per_ohm_m_s": {"a": {"300 K": [0.0018, 0.018, 0.17, 0.95], "600 K": [0.00096, 0.0096, 0.092, 0.66], "900 K": [0.0016, 0.0069, 0.065, 0.51]}, "b": {"300 K": [0.079, 0.79, 7.9, 77], "600 K": [0.076, 0.76, 7.5, 74], "900 K": [0.19, 0.75, 7.2, 71]}, "c": {"300 K": [0.082, 0.82, 8.2, 79], "600 K": [0.078, 0.78, 7.8, 76], "900 K": [0.2, 0.77, 7.5, 73]}}, "undoped_seebeck_coefficient_microvolt_per_K": {"600 K": -132, "900 K": -106}, "undoped_seebeck_coefficient_with_scattering_by_density_of_states_microvolt_per_K": {"600 K": 606, "900 K": 396}, "undoped_seebeck_coefficient_by_axis_microvolt_per_K": {"a": {"600 K": -365, "900 K": -219}, "b": {"600 K": -122, "900 K": -99}, "c": {"600 K": -140, "900 K": -113}}, "undoped_conductivity_over_relaxation_time_1e18_per_ohm_m_s": {"600 K": 0.0041, "900 K": 0.12}, "undoped_conductivity_over_relaxation_time_by_axis_1e18_per_ohm_m_s": {"a": {"600 K": 6e-05, "900 K": 0.0014}, "b": {"600 K": 0.006, "900 K": 0.18}, "c": {"600 K": 0.0061, "900 K": 0.18}}, "undoped_carriers_of_each_sign_per_cm3": {"600 K": 4.1e+16, "900 K": 1.3e+18}, "fermi_level_above_the_conduction_band_bottom_eV": {"300 K": [-0.15, -0.09, -0.02, 0.06], "600 K": [-0.34, -0.22, -0.1, 0.04], "900 K": [-0.51, -0.37, -0.19, 0.01]}, "conductivity_mass_in_electron_masses": {"300 K": [0.52, 0.52, 0.52, 0.54], "600 K": [0.55, 0.55, 0.55, 0.56], "900 K": [0.57, 0.57, 0.57, 0.59]}, "seebeck_mass_in_electron_masses": {"300 K": [5.3, 5.3, 5.3, 4.8], "600 K": [4.0, 4.0, 4.0, 3.5], "900 K": [3.1, 3.1, 3.1, 2.8]}, "highest_power_factor_over_relaxation_time_1e10_W_per_m_K2_s": {"300 K": 88, "600 K": 140, "900 K": 160}, "doping_at_that_power_factor_per_cm3": {"300 K": 6e+20, "600 K": 8e+20, "900 K": 1e+21}, "seebeck_coefficient_at_that_power_factor_microvolt_per_K": {"300 K": -166, "600 K": -181, "900 K": -186}, "gap_of_these_bands_eV": 0.91}, "ground_state": {"method": "r²SCAN", "program": "dft", "energy_above_hull_meV_per_atom": 29, "magnetic_order": "none"}, "notes_on_the_results": {"notes": ["The undoped crystal's own electrons and holes change the coefficient by 10 μV/K or more up to 10¹⁹ per cm³ at 900 K, and the second set's often at heavier doping and lower temperature too. Those values hang on the gap, and on giving electrons and holes the same relaxation time. r²SCAN usually makes a gap too narrow. HSE06 gives these bands a gap of 1.38 eV.", "The bands have a gap of 0.91 eV, against a gap of 0.92 eV without spin–orbit coupling. r²SCAN puts empty f bands too low and filled ones too high, so these results would be unreliable if the narrow f bands of La lay near a band edge, which this calculation doesn't tell.", "Within 0.3 eV of their bottom, the conduction bands have minima at a point near k = (1, 0.25, 0.27) (4 valleys), at the zone-boundary point k = (1, 0, 0.5) (one valley, 0.06 eV higher) and at the zone-boundary point k = (0.5, 0.5, 0) (2 valleys, 0.08 eV higher). Here k is in the reciprocal axes of the conventional cell. Valleys with a barrier of under 15 meV between them count as one.", "The undoped values hang on the gap, and the coefficient above all on the assumption that electrons and holes have the same relaxation time. At 600 and 900 K the two sets disagree even in its sign, so the bands alone don't settle it. At 600 K they hold only for a perfect crystal, since a real one's defects can outnumber so few carriers. At 300 K the gap is too wide for the sums to give them.", "The values without an axis are for grains of all orientations side by side. It can conduct under 5% as well along a as it does at best, so the coefficient there is of little use, and a few carriers of the other sign can set it.", "The remaining notes are on the crystal's structure and ground state.", "At its size, the gap in r²SCAN is typically 20 to 40% too narrow, by our tests, and can be under half the real one."]}, "run_times": {"this_property": ["r²SCAN+SOC single point with band energies, 4 runs (12 atoms, 96 k-points): from 23 s (bands at 36 k-points) to 91 s (bands at 258 k-points) on 16 vCPUs, summing to 4.5 min.", "BoltzTraP2, band interpolation and Boltzmann transport (12 atoms, 4 bands, 717 irreducible k-points): 13 s on 4 vCPUs (Intel Xeon).", "BoltzTraP2, band interpolation and search for valleys (12 atoms, 4 bands, 717 irreducible k-points): 12 s on 4 vCPUs (Intel Xeon).", "Together these used 74 vCPU-minutes."]}}